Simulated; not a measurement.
{"series": "AlH3* + RhCl3* → AlH3Cl* + RhCl2*, on the clean faces of conductors", "what_changes": "the face", "about": "These values are gathered from the members' own records, and the series may have further members that aren't given here. A pair of members is compared in the methods that have both. The methods disagree on it if two put it in opposite orders, each by more than any stated margin, and it's otherwise too close to tell if one is within that margin. Signs are counted likewise. A percentage is null where the mean size is within the margin. Agreement between methods doesn't show that they're right.", "quantities": [{"quantity": "the reaction's energy, in eV", "methods_and_checks": ["Plane-wave PAW DFT. rev-vdW-DF2 made the structures and vibrations, from starts that learned potentials proposed, and r²SCAN+rVV10, optB88-vdW and RPBE are single points on those structures. optB88-vdW is close kin to rev-vdW-DF2, so their agreement shows little, and RPBE has no dispersion, so it binds large fragments too weakly. A star marks what is adsorbed. Each fragment is alone in its cell on a clean face, where a film that grows is crowded and rough. Energies are electronic, with no zero-point energy unless they say so. Against 9 binding energies of H, O and small molecules on Ru, Rh and Ir, derived from measurements, the mean absolute error was 0.33 eV (29% of the mean size) in rev-vdW-DF2, 0.49 (43%) in r²SCAN+rVV10, 0.33 (29%) in optB88-vdW and 0.29 (25%) in RPBE. In rev-vdW-DF2, all of them were too strong. RPBE's error is mostly that of NH₃ and two alkanes, which it binds too weakly or not at all. In rev-vdW-DF2, 7 differences between them of over 0.2 eV (0.61 on average) were 25% off, and 100% had the right sign. So rev-vdW-DF2 missed our pass mark (0.2 eV and 25%, with differences under 50% off and 85% right in sign). Trends between faces are barely tested. No measured case had a halogen, a precursor or a large ligand, or was on Mo or a compound. In all 26 whole reactions that were checked against tabulated enthalpies (of metal halides, carbonyls and RuO₄), all four methods put the way from the gaseous precursor to the film too far uphill, by a mean 1.6 to 1.9 eV a molecule (47% to 57% of the mean size). Their spread doesn't show this error, and how it's shared among the steps is unknown."], "members": [{"member": "Rh(111)", "rev-vdW-DF2": -0.9, "r²SCAN+rVV10": -1.04, "optB88-vdW": -0.85, "RPBE": -1.19}, {"member": "RhAl(110)", "rev-vdW-DF2": -1.14, "r²SCAN+rVV10": -1.05, "optB88-vdW": -1.21, "RPBE": -1.31}], "agreement": {"margin": 0.05, "all methods but RPBE": {"on_each_member's_sign": {"agree": 2, "disagree": 0}, "on_each_pair's_order": {"agree": 0, "disagree": 0, "too_close_to_tell": 1}}, "all methods": {"on_each_member's_sign": {"agree": 2, "disagree": 0}, "on_each_pair's_order": {"agree": 0, "disagree": 0, "too_close_to_tell": 1}}, "r²SCAN+rVV10 against rev-vdW-DF2": {"on_each_member's_sign": {"agree": 2, "disagree": 0}, "on_each_pair's_order": {"agree": 0, "disagree": 0, "too_close_to_tell": 1}, "mean_difference": -0.025, "mean_absolute_difference_as_percent_of_the_mean_size": 11.3, "mean_absolute_difference_in_changes_between_members_as_percent_of_their_mean_size": 95.8}, "optB88-vdW against rev-vdW-DF2": {"on_each_member's_sign": {"agree": 2, "disagree": 0}, "on_each_pair's_order": {"agree": 1, "disagree": 0}, "mean_difference": -0.01, "mean_absolute_difference_as_percent_of_the_mean_size": 5.9, "mean_absolute_difference_in_changes_between_members_as_percent_of_their_mean_size": 50.0}, "RPBE against rev-vdW-DF2": {"on_each_member's_sign": {"agree": 2, "disagree": 0}, "on_each_pair's_order": {"agree": 1, "disagree": 0}, "mean_difference": -0.23, "mean_absolute_difference_as_percent_of_the_mean_size": 22.5, "mean_absolute_difference_in_changes_between_members_as_percent_of_their_mean_size": 50.0}}}, {"quantity": "the barrier, as the rise from the reactants to the highest of them, the top and the products, in eV", "methods_and_checks": ["Plane-wave PAW DFT. rev-vdW-DF2 made the structures and vibrations, from starts that learned potentials proposed, and r²SCAN+rVV10, optB88-vdW and RPBE are single points on those structures. optB88-vdW is close kin to rev-vdW-DF2, so their agreement shows little, and RPBE has no dispersion, so it binds large fragments too weakly. A star marks what is adsorbed. Each fragment is alone in its cell on a clean face, where a film that grows is crowded and rough. Energies are electronic, with no zero-point energy unless they say so. Against 15 barriers of small molecules on Ru, Rh, Ir and NiAl, derived from measurements (three are those of functionals that match molecular beams, one of them RPBE), the mean absolute error was 0.41 eV (46% of the mean size) in rev-vdW-DF2, 0.50 (55%) in r²SCAN+rVV10, 0.35 (39%) in optB88-vdW and 0.16 (18%) in RPBE. On average rev-vdW-DF2 put the 7 from the gas 0.56 eV (77%) too low, the 5 splittings on the surface 0.29 eV (31%) too low and the 3 recombinations 0.28 eV (22%) too high. In rev-vdW-DF2, 29 differences between them of over 0.2 eV (0.87 on average) were 58% off, and 86% had the right sign. So rev-vdW-DF2 missed our pass mark (0.2 eV and 25%, with differences under 50% off and 85% right in sign). RPBE met it. Trends between faces are barely tested. No measured case had a halogen, a precursor or a large ligand, or was on Mo or a silicide. In all 26 whole reactions that were checked against tabulated enthalpies (of metal halides, carbonyls and RuO₄), all four methods put the way from the gaseous precursor to the film too far uphill, by a mean 1.6 to 1.9 eV a molecule (47% to 57% of the mean size). Their spread doesn't show this error, and how it's shared among the steps is unknown."]}]}